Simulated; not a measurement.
{"formula": "Bi2HfS5", "space_group": "Cmcm", "property": "Bader charges", "method": {"name": "r²SCAN+rVV10, with Bader's analysis of the density", "program": "our DFT code", "known_error": "In our tests on over 100 crystals, our DFT code's and VASP's mean charges of an element differed by 0.01 e in the median, and by about 0.3 e at most, in perchlorates, where our DFT code's match a calculation with all the electrons."}, "notes": ["Sites are numbered by element in the order of the structure's list, and are given only where an element's atoms differ by 0.05 e or more.", "A Bader charge is not an oxidation state: in a salt it's usually smaller, and in an alloy it also counts how the atoms share the space.", "Our own script averages the atoms' charges, and gives any maximum of the density on a bond between two like atoms of a non-metal or metalloid to those atoms.", "The values leave out spin–orbit coupling.", "The remaining notes are on the crystal's structure and ground state.", "Without spin–orbit coupling, the gap in r²SCAN+rVV10 of a compound of Pb, Bi or Po can be far wider than the real one, as it is in PbTe and Bi₂Te₃.", "With spin–orbit coupling a gap in r²SCAN+rVV10 is usually too narrow, so it needn't be nearer the real one than the gap without."], "values": {"mean_charges_e": {"Bi": 1.45, "Hf": 2.25, "S": -1.03}, "charges_of_unlike_sites_e": {"S1": -1.12, "S2": -0.98, "S3": -1.03}, "mean_basin_volumes_Å3": {"Bi": 22.3, "Hf": 13.0, "S": 31.5}}, "structure": {"cell": {"a": 5.279, "b": 13.301, "c": 12.758}, "sites": [["Bi", "8f", 0, 0.1443, 0.0615], ["Hf", "4c", 0, 0.8053, 0.25], ["S", "4c", 0, 0.2737, 0.25], ["S", "8f", 0, 0.0532, 0.6231], ["S", "8f", 0, 0.3085, 0.5883]], "relaxed_in": "r²SCAN+rVV10", "starting_structure": "a calculated one from the Alexandria database"}, "ground_state": {"method": "r²SCAN+rVV10", "program": "our DFT code", "energy_above_hull_meV_per_atom": 134, "magnetic_order": "none"}, "notes_on_the_results": {"notes": ["The basins leave out 4% of the cell, where the density is under 0.001 electrons per bohr³."]}, "run_times": {"this_property": ["Our DFT code, r²SCAN+rVV10 single point with Bader charges (16 atoms, 80 k-points): 46 s on 4 vCPUs (AMD EPYC)."]}}